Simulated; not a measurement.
{"material": "amorphous SiO₂/largely crystalline HfO₂ with an oxide layer of 50% Gd and 50% Yb", "family": "dipole layers between amorphous silica and largely crystalline hafnia", "design": {"dopant": "Gd", "codopant": "Yb", "share": 50}, "added_cations_1e14_per_cm2": {"Gd": 3.63, "Yb": 3.63}, "method": "Learned potentials made this structure. NEP89 quenched the two films, and PET-MAD relaxed them, and then, with every mass set to 25 u, melted the middle of the stack at 5000 K, held it at 3200 K for 4.5 ps, cooled it to 1400 K in 9 ps and then to 100 K, and relaxed it. r²SCAN in VASP at 420 eV (PAW, Γ point, dipole correction) then relaxed it for up to 12 steps, towards 0.12 eV/Å. Atoms tagged 0 stayed where the potentials put them, and those tagged 2 moved as one body. A threshold shift is the vacuum step of a blank, which is the same stack with a layer of HfO₂, less this stack's. The learned potential is poor for open 4f shells, so it melted Y in place of Gd, and only the DFT relaxation tells the two apart. There Gd is trivalent, with its 4f electrons held in the core, so their levels are left out of the gap. The learned potential is poor for open 4f shells, so it melted Lu in place of Yb, and only the DFT relaxation tells the two apart. There Yb is trivalent, with its 4f electrons held in the core, so their levels are left out of the gap. Our DFT code has no PAW file of Eu, Gd or Yb with 4f in the core, so VASP calculated these cells. The undoped ones are our DFT code's.", "check_against_measurements": "This method missed its check: for six elements, differences between mean shifts were 0.32 V off, where 0.25 was allowed and predicting no change gives 0.44. That supports a large change's direction, and not its size. The other quantities are unchecked. Measured with Gd alone, in other stacks: about −0.35 V from a cap of unknown dose, though +0.11 V without the gate's silicon overlayer (Caraveo-Frescas et al., Applied Physics Letters, 2012). No measured shift was compared for Yb.", "limits": "There is no silicon channel, gate metal or fixed charge, and the layer was put at the interface by hand. The potentials have no explicit long-range electrostatics. PET-MAD's energies favour large dipoles more than r²SCAN's do, so it probably exaggerates differences between layers. The slab's free faces can set its gap. The melt's height is fixed by an assumed volume for each oxide, which the added thickness mostly repeats.", "note": "This is one small glass. Its step scatters from glass to glass by 0.6 to 1.2 V, depending on the layer, so only the mean of many is a prediction. A state's shares are of its weight inside VASP's PAW spheres, and another division would give other shares.", "zero_of_the_shifts": "The blank only adds HfO₂ to HfO₂, which should shift nothing, yet its vacuum step lies 0.26 ± 0.05 V from that of the stack with no layer, for an unknown cause. So the zero of these shifts is unsure by about that much, and those from the blank were mostly more negative than the measured ones.", "threshold_shift_of_all_cells_V": {"mean": -0.424, "standard_error": 0.083, "cells": 128, "mean_from_the_stack_with_no_layer": -0.159}, "r2SCAN": {"vacuum_step_hafnia_less_silica_eV": -0.439, "slab_gap_eV": 4.188, "highest_filled_state_shares": {"Si": 0.0, "O": 0.94, "Hf": 0.06, "Yb": 0.0, "Gd": 0.0}, "lowest_empty_state_shares": {"Si": 0.06, "O": 0.28, "Hf": 0.19, "Yb": 0.1, "Gd": 0.37}, "threshold_shift_V": -1.167, "largest_force_left_eV_per_angstrom": 0.162, "dopants": {"Gd": {"effective_coordination_number": 5.29, "oxygen_bond_angstrom": 2.279, "share_of_its_oxygens_on_Si": 0.52, "share_of_its_oxygens_on_Hf": 0.61}, "Yb": {"effective_coordination_number": 5.26, "oxygen_bond_angstrom": 2.206, "share_of_its_oxygens_on_Si": 0.3, "share_of_its_oxygens_on_Hf": 0.8}}, "Si_O_Si_bridges": 39, "oxygens_on_one_Si": 18, "O_O_bonds": 0}, "structure_from_the_learned_potentials": {"cell_angstrom": [10.5, 10.5, 29.0], "elements": "Si Si O O Si O O Si O Si Si Si O O O O Si Si O O O O Si O O O O O Si O Si O O O O O Si O Si O Si O O O O O O O O O Si O Si Si Si Si O Si O O O O O Si Si O O O O O O Si O Hf O Hf O O O O O O O O O Hf O Hf Hf O O O O O O Hf Hf O Hf Hf O O O O O O Hf Hf O Hf Hf Hf O O Hf O Hf O O Hf O Hf O O Hf Hf O Hf O O O O O O Hf O O O O Hf O Hf O O O Yb O O O O Gd O O Yb O Yb O O Gd Yb Gd Gd O O", "tags": "01100001000110100010110101011010010101101011100000010111000111101101010122212111112121121221121211112112222111212221222222221211222111221122111111111111111111111111", "positions_angstrom": [[4.136, 7.156, 6.246], [4.719, 0.34, 12.225], [7.75, 3.051, 11.248], [8.192, 3.64, 8.564], [0.783, 10.255, 5.898], [3.46, 0.611, 8.93], [5.888, 6.121, 8.464], [3.726, 6.439, 11.606], [10.328, 5.417, 7.843], [1.398, 2.364, 6.391], [1.23, 7.497, 5.817], [9.106, 5.239, 17.66], [7.561, 7.627, 11.458], [1.045, 3.868, 5.967], [2.933, 2.688, 10.276], [9.166, 0.664, 8.763], [3.33, 0.616, 7.322], [4.938, 7.411, 8.861], [1.68, 0.728, 16.145], [4.761, 0.127, 6.783], [5.716, 1.416, 11.571], [7.577, 5.235, 14.157], [5.347, 4.935, 7.442], [3.264, 0.243, 11.45], [4.253, 4.158, 8.352], [10.139, 7.041, 12.013], [7.31, 9.97, 6.999], [1.243, 6.31, 9.757], [6.929, 8.714, 12.599], [4.71, 5.647, 6.127], [8.646, 3.764, 10.106], [0.608, 2.029, 7.772], [0.932, 1.259, 5.262], [1.052, 0.829, 10.088], [3.703, 7.352, 7.805], [3.235, 5.038, 10.841], [5.804, 9.42, 7.067], [5.865, 3.423, 13.257], [9.084, 5.493, 14.597], [8.168, 1.87, 6.617], [10.443, 1.599, 9.182], [9.794, 10.191, 6.494], [5.493, 9.428, 12.143], [5.436, 3.766, 10.589], [2.342, 6.72, 12.445], [0.265, 6.257, 5.374], [1.03, 7.616, 7.446], [5.348, 8.243, 5.999], [2.071, 10.156, 6.916], [5.714, 8.797, 8.571], [7.937, 3.423, 6.991], [10.078, 2.93, 10.108], [8.584, 0.428, 7.241], [2.653, 1.082, 10.219], [3.98, 3.894, 9.938], [8.964, 6.984, 10.906], [6.418, 3.913, 6.814], [10.377, 4.962, 6.28], [2.784, 7.264, 5.389], [4.338, 7.333, 10.377], [8.041, 9.824, 12.845], [8.966, 5.274, 10.655], [9.313, 4.756, 16.08], [0.256, 6.779, 8.611], [6.201, 2.952, 11.766], [2.569, 4.06, 19.907], [2.973, 2.084, 6.693], [9.448, 7.476, 9.397], [0.846, 8.879, 5.047], [9.26, 7.11, 14.641], [8.918, 4.305, 6.036], [3.408, 4.334, 16.804], [3.744, 0.271, 23.889], [10.364, 7.269, 22.426], [6.23, 2.019, 22.126], [1.117, 3.638, 18.763], [6.228, 5.518, 22.133], [10.283, 3.499, 20.232], [10.402, 4.896, 13.797], [5.753, 5.526, 18.45], [4.856, 6.164, 12.694], [3.526, 9.123, 15.013], [0.978, 9.017, 22.133], [0.128, 5.365, 18.195], [0.976, 5.52, 22.139], [9.2, 8.302, 16.323], [6.033, 0.43, 15.647], [2.451, 2.02, 23.518], [5.381, 8.995, 15.741], [8.992, 3.768, 23.894], [8.953, 2.024, 21.93], [7.338, 8.51, 19.496], [4.659, 0.162, 20.252], [3.706, 2.026, 21.934], [4.308, 3.146, 17.578], [10.363, 3.769, 22.423], [3.827, 8.901, 19.696], [8.385, 6.681, 17.586], [0.865, 0.284, 17.874], [6.329, 3.585, 18.312], [6.228, 9.018, 22.13], [9.391, 10.124, 15.654], [5.169, 3.722, 20.189], [3.704, 9.017, 21.937], [3.742, 3.768, 23.892], [8.95, 5.518, 21.937], [2.45, 5.518, 23.522], [2.31, 0.12, 14.37], [5.585, 6.924, 16.102], [9.134, 8.911, 19.904], [2.45, 9.017, 23.521], [8.957, 2.082, 19.746], [8.992, 0.271, 23.884], [8.991, 7.269, 23.896], [7.699, 9.017, 23.518], [8.288, 4.172, 18.547], [10.367, 0.269, 22.417], [6.551, 3.768, 23.943], [3.701, 5.518, 21.936], [7.701, 2.02, 23.514], [3.741, 7.268, 23.891], [5.116, 0.269, 22.419], [6.553, 0.271, 23.944], [1.301, 3.767, 23.95], [3.996, 5.586, 19.718], [7.699, 5.517, 23.521], [5.121, 7.314, 20.192], [5.744, 5.896, 14.419], [1.304, 0.27, 23.944], [1.301, 7.271, 23.953], [6.551, 7.269, 23.946], [2.678, 7.139, 19.81], [2.122, 9.445, 18.697], [1.799, 1.715, 18.894], [5.113, 3.768, 22.418], [8.953, 9.015, 21.935], [9.855, 1.835, 17.866], [9.898, 0.33, 20.182], [0.979, 2.021, 22.13], [5.114, 7.267, 22.42], [3.128, 5.602, 17.771], [6.367, 7.453, 18.169], [10.321, 7.414, 20.212], [7.174, 1.789, 18.912], [7.274, 8.856, 16.787], [9.634, 0.353, 13.682], [10.035, 9.124, 18.066], [0.875, 9.459, 13.656], [4.22, 4.535, 15.384], [4.806, 8.758, 17.853], [0.888, 5.261, 11.483], [4.145, 0.919, 13.656], [1.035, 1.642, 13.674], [0.89, 7.44, 14.008], [6.407, 7.983, 13.993], [7.928, 1.11, 16.524], [0.705, 7.619, 16.208], [6.768, 3.001, 16.459], [5.234, 2.414, 15.072], [1.156, 7.358, 18.393], [0.319, 2.994, 15.166], [3.771, 2.049, 19.745], [1.899, 3.669, 16.656], [8.966, 2.003, 14.865]]}, "structure_after_r2SCAN": {"cell_angstrom": [10.5, 10.5, 29.0], "elements": "Si Si O O Si O O Si O Si Si Si O O O O Si Si O O O O Si O O O O O Si O Si O O O O O Si O Si O Si O O O O O O O O O Si O Si Si Si Si O Si O O O O O Si Si O O O O O O Si O Hf O Hf O O O O O O O O O Hf O Hf Hf O O O O O O Hf Hf O Hf Hf O O O O O O Hf Hf O Hf Hf Hf O O Hf O Hf O O Hf O Hf O O Hf Hf O Hf O O O O O O Hf O O O O Hf O Hf O O O Yb O O O O Gd O O Yb O Yb O O Gd Yb Gd Gd O O", "tags": "01100001000110100010110101011010010101101011100000010111000111101101010122212111112121121221121211112112222111212221222222221211222111221122111111111111111111111111", "positions_angstrom": [[4.136, 7.156, 6.246], [4.948, 0.275, 12.061], [7.922, 2.939, 11.144], [8.192, 3.64, 8.564], [0.783, 10.255, 5.898], [3.46, 0.611, 8.93], [5.888, 6.121, 8.464], [3.946, 6.373, 11.594], [10.328, 5.417, 7.843], [1.398, 2.364, 6.391], [1.23, 7.497, 5.817], [9.775, 5.177, 17.494], [7.711, 7.54, 11.385], [1.045, 3.868, 5.967], [3.01, 2.652, 10.328], [9.166, 0.664, 8.763], [3.33, 0.616, 7.322], [4.938, 7.411, 8.861], [2.103, 0.673, 15.938], [4.761, 0.127, 6.783], [5.853, 1.337, 11.272], [7.951, 5.067, 14.042], [5.347, 4.935, 7.442], [3.408, 0.168, 11.429], [4.253, 4.158, 8.352], [10.326, 6.956, 11.947], [7.31, 9.97, 6.999], [1.286, 6.262, 9.706], [7.197, 8.733, 12.428], [4.71, 5.647, 6.127], [8.764, 3.75, 10.055], [0.608, 2.029, 7.772], [0.932, 1.259, 5.262], [1.092, 0.796, 10.116], [3.703, 7.352, 7.805], [3.423, 4.993, 10.824], [5.804, 9.42, 7.067], [6.106, 3.31, 13.073], [9.474, 5.306, 14.467], [8.168, 1.87, 6.617], [10.485, 1.558, 9.18], [9.794, 10.191, 6.494], [5.736, 9.378, 11.977], [5.592, 3.697, 10.447], [2.566, 6.596, 12.41], [0.265, 6.257, 5.374], [1.03, 7.616, 7.446], [5.348, 8.243, 5.999], [2.071, 10.156, 6.916], [5.714, 8.797, 8.571], [7.937, 3.423, 6.991], [10.205, 2.94, 10.047], [8.584, 0.428, 7.241], [2.707, 1.042, 10.264], [4.089, 3.824, 9.925], [9.119, 6.917, 10.884], [6.418, 3.913, 6.814], [10.377, 4.962, 6.28], [2.784, 7.264, 5.389], [4.389, 7.354, 10.374], [8.34, 9.834, 12.542], [9.075, 5.239, 10.61], [9.802, 4.6, 15.944], [0.256, 6.779, 8.611], [6.369, 2.843, 11.588], [3.386, 4.003, 19.76], [2.973, 2.084, 6.693], [9.5, 7.497, 9.384], [0.846, 8.879, 5.047], [9.627, 6.924, 14.575], [8.918, 4.305, 6.036], [4.018, 4.292, 16.554], [4.64, 0.208, 23.57], [11.26, 7.206, 22.106], [7.126, 1.957, 21.806], [1.98, 3.733, 18.522], [7.124, 5.456, 21.813], [11.111, 3.443, 19.915], [10.734, 4.708, 13.604], [6.416, 5.452, 18.154], [5.152, 6.14, 12.594], [4.023, 9.125, 14.923], [1.875, 8.955, 21.814], [0.818, 5.341, 17.926], [1.872, 5.457, 21.819], [9.751, 8.222, 16.154], [6.53, 0.334, 15.483], [3.347, 1.957, 23.198], [5.873, 8.944, 15.61], [9.888, 3.705, 23.575], [9.849, 1.962, 21.61], [8.136, 8.437, 19.257], [5.484, 0.073, 19.964], [4.602, 1.964, 21.614], [4.973, 3.128, 17.296], [11.26, 3.706, 22.103], [4.546, 8.851, 19.476], [9.018, 6.598, 17.43], [1.527, 0.281, 17.78], [7.063, 3.526, 18.076], [7.125, 8.956, 21.811], [9.821, 9.916, 15.235], [5.973, 3.65, 19.904], [4.6, 8.954, 21.617], [4.638, 3.706, 23.572], [9.846, 5.455, 21.618], [3.346, 5.455, 23.203], [2.724, 0.02, 14.185], [6.178, 6.889, 15.957], [9.925, 8.863, 19.618], [3.346, 8.955, 23.201], [9.717, 2.085, 19.425], [9.889, 0.209, 23.565], [9.887, 7.206, 23.576], [8.595, 8.955, 23.199], [8.998, 4.098, 18.423], [11.263, 0.207, 22.098], [7.447, 3.705, 23.624], [4.597, 5.455, 21.616], [8.597, 1.957, 23.195], [4.637, 7.205, 23.571], [6.013, 0.207, 22.1], [7.45, 0.208, 23.624], [2.197, 3.705, 23.63], [4.747, 5.527, 19.481], [8.595, 5.455, 23.201], [5.908, 7.26, 19.907], [6.195, 5.923, 14.255], [2.2, 0.207, 23.624], [2.197, 7.208, 23.634], [7.447, 7.207, 23.627], [3.452, 7.088, 19.537], [2.847, 9.446, 18.496], [2.527, 1.783, 18.58], [6.009, 3.706, 22.099], [9.849, 8.952, 21.616], [10.479, 1.748, 17.518], [10.74, 0.303, 19.803], [1.875, 1.958, 21.811], [6.01, 7.204, 22.1], [3.64, 5.468, 17.611], [7.053, 7.405, 17.99], [11.153, 7.392, 19.882], [7.899, 1.73, 18.694], [7.864, 8.825, 16.618], [10.059, 0.259, 13.346], [10.732, 9.107, 17.754], [1.334, 9.377, 13.387], [4.812, 4.602, 15.176], [5.459, 8.696, 17.666], [1.08, 5.074, 11.405], [4.535, 0.87, 13.523], [1.491, 1.543, 13.468], [1.165, 7.372, 13.789], [6.77, 8.007, 13.843], [8.462, 0.892, 16.3], [1.245, 7.514, 15.944], [7.406, 2.835, 16.268], [5.734, 2.33, 14.964], [1.921, 7.317, 18.074], [0.77, 2.746, 15.119], [4.55, 1.949, 19.434], [2.55, 3.59, 16.368], [9.39, 1.823, 14.608]]}, "run_times": ["melt and quench of 2 cells with the learned potential PET-MAD, 64 runs (164 atoms): 2,868 to 4,470 s each on 4 vCPUs (AMD EPYC, Intel Xeon).", "r²SCAN relaxation in VASP, 128 runs (164 atoms): 917 to 5,126 s each on 16 vCPUs (AMD EPYC, Intel Xeon).", "HSE06 single point in VASP, 4 runs (164 atoms): 1,371 to 2,022 s each on 16 vCPUs (AMD EPYC, Intel Xeon)."]}